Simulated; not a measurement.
{"formula": "Mg2Cu", "space_group": "Fddd", "property": "relaxed structure and ground state", "method": {"name": "revPBE", "program": "dft", "in_general": "The crystal is relaxed with density functional theory in a plane-wave PAW code, using revPBE, a GGA functional, with spin. DFT starts from a learned potential's guess (PET-MAD or PET-OMat) where that lies near the starting structure, and from the starting structure too where the guess goes far. A few collinear magnetic orders are tried wherever a moment survives, and the relaxation keeps the starting symmetry unless such an order lowers it. All this is at 0 K, for perfectly ordered crystals, without zero-point energy, spin–orbit coupling, a Hubbard U or long-range dispersion forces."}, "values": {"volume_Å3_per_atom": 18.74, "density_g_per_cm3": 3.31, "formation_energy_eV_per_atom": -0.113, "band_gap_eV": 0.0, "magnetic_order": "none"}, "structure": {"origin_choice": 2, "cell": {"a": 5.327, "b": 9.133, "c": 18.495}, "sites": [["Mg", "16f", 0.125, 0.291, 0.125], ["Mg", "16g", 0.125, 0.125, 0.5412], ["Cu", "16g", 0.125, 0.125, 0.2515]], "relaxed_in": "revPBE", "starting_structure": "a measured one from the Crystallography Open Database", "before_relaxation": {"space_group": "Fddd", "origin_choice": 2, "cell": {"a": 5.284, "b": 9.07, "c": 18.25}, "sites": [["Mg", "16f", 0.125, 0.286, 0.125], ["Mg", "16g", 0.125, 0.125, 0.536], ["Cu", "16g", 0.125, 0.125, 0.253]]}}, "measured": ["Measured at an unlisted temperature: a = 5.284 Å, b = 9.070 Å and c = 18.250 Å (Zeitschrift für Metallkunde 42, 321, 1951; COD 1525235). The relaxed volume is 2.9% larger. In the measured cell, the relaxed fractional coordinates put every atom within 0.10 Å of its measured place."], "notes_on_the_results": {"notes": ["Relaxed Mg₂Cu: space group Fddd, 12 atoms in the primitive cell, 18.74 Å³ per atom, 3.31 g/cm³", "Neighbours: Mg1 has 4 Cu (2 at 2.75 and 2 at 2.79 Å) and 11 Mg at 3.03 to 3.44 Å. Mg2 has 4 Cu (2 at 2.74 and 2 at 2.78 Å) and 11 Mg at 3.05 to 3.44 Å. Cu has 2 Cu at 2.64 Å and 8 Mg at 2.74 to 2.79 Å.", "Formation energy: −0.113 eV per atom, from hcp Mg (space group P6_3/mmc) and fcc Cu (space group Fm-3m).", "Magnetism: no moments. No lower state came from starting with parallel spins.", "Band gap (revPBE): none, so it is a metal. Its electrons could fill whole bands, but these overlap the next by at least 1.38 eV. The density of states at the Fermi level, averaged over about 0.1 eV, is 0.30 per eV per atom."]}, "run_times": {"this_calculation": ["revPBE single point, 5 runs (12 atoms): from 10 s (189 k-points, light settings) to 23 s (189 k-points, spin-polarised, light settings) on 4 vCPUs, summing to 89 s.", "revPBE relaxation, 2 runs (12 atoms): 8 s (384 k-points, 4 steps) and 16 s (192 k-points, 6 steps) on 16 vCPUs.", "revPBE single point with band energies (12 atoms, 240 k-points, bands at 176 k-points): 6 s on 16 vCPUs (AMD EPYC).", "Together these used 14 vCPU-minutes."]}}